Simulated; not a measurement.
{"formula": "ZrTiNi", "space_group": "P4/nmm", "property": "relaxed structure and formation energy", "method": {"name": "r²SCAN", "program": "dft", "known_error": "On alloys and other crystals with few anions or none in our tests, it missed measured formation enthalpies by 0.05 eV per atom and volumes by 1.5% on average. Its competing phases and elements may have used any of our builds. Put on one zero, their energies agreed within 0.13 meV per atom in nine of ten, but about one magnetic run in fifty ended in another state."}, "notes": ["A learned potential took the relaxation's first steps, and DFT finished it. No distortion of lower symmetry was looked for, except any that an order of spins or orbitals brings, so the crystal may be unstable against one.", "The hull is built from a list of measured and predicted phases of these elements, in the same method. Most of those were relaxed by a learned potential and then loosely by DFT, which in a few left the potential's cell as it was.", "In our tests the cohesive energies of 22 transition metals missed by 0.4 eV per atom on average, and a compound carries its elements' errors in proportion.", "The states at the Fermi level are averaged over about 0.1 eV.", "The formation energy is relative to ω-Zr (lower in r²SCAN than its usual form), ω-Ti (lower in r²SCAN than its usual form) and ferromagnetic fcc Ni."], "values": {"formation_energy_eV_per_atom": -0.297, "energy_above_hull_meV_per_atom": 16, "cohesive_energy_eV_per_atom": 5.31, "band_gap_eV": 0.0, "states_at_fermi_level_per_eV_per_atom": 0.5, "unenhanced_sommerfeld_coefficient_mJ_per_K2_per_mol_of_atoms": 1.19, "density_g_per_cm3": 6.34, "volume_Å3_per_atom": 17.26, "magnetic_order": "none", "dimensions_of_bonding": 3, "is_polar": false, "nearest_neighbours_Å": {"Ti–Ni": 2.44, "Zr–Ni": 2.46}, "neighbours": {"Zr": "5 Ni (1 at 2.46 and 4 at 3.09 Å), 4 Ti at 3.08 Å and 4 Zr at 3.28 Å", "Ti": "4 Ni at 2.44 Å, 4 Ti at 2.93 Å and 4 Zr at 3.08 Å [distorted cuboctahedron]", "Ni": "4 Ti at 2.44 Å and 5 Zr (1 at 2.46 and 4 at 3.09 Å)"}, "shortest_distances_of_other_pairs_Å": {"Ni–Ni": 3.91}, "lowest_mixture_of_other_formulas": [{"formula": "ZrNi", "space_group": "Cmcm", "share_of_atoms": 0.667, "formation_energy_eV_per_atom": -0.456, "structure_is_from": "the Materials Project"}, {"formula": "Ti", "share_of_atoms": 0.333}], "energy_above_that_mixture_meV_per_atom": 7}, "structure": {"origin_choice": 2, "cell": {"a": 4.144, "c": 6.029}, "sites": [["Zr", "2c", 0.25, 0.25, 0.3774], ["Ti", "2a", 0.75, 0.25, 0], ["Ni", "2c", 0.25, 0.25, 0.7853]], "relaxed_in": "r²SCAN", "before_relaxation": {"source": "a calculated one from the Alexandria database", "space_group": "P4/nmm", "origin_choice": 2, "cell": {"a": 4.098, "c": 6.219}, "sites": [["Zr", "2c", 0.25, 0.25, 0.3737], ["Ti", "2a", 0.75, 0.25, 0], ["Ni", "2c", 0.25, 0.25, 0.7704]]}}, "notes_on_the_results": {"notes": ["The crystal lies 16 meV per atom above another structure of this formula, one built by analogy with a form of ZrNiSi, in space group Pnma. That structure has a formation energy of −0.313 eV per atom and 16.8 Å³ per atom, and is listed with 12 atoms in its primitive cell. On its own mesh of k-points, that structure's gap is zero in r²SCAN.", "The relaxed crystal is itself among the listed phases, one from Alexandria.", "No lower state came from starting with parallel or opposed spins."]}, "run_times": {"relaxation_and_ground_state": ["The learned potential PET-OMat, first guess at the structure, which DFT may not use (6 atoms): 9 s on 4 vCPUs (Intel Xeon).", "r²SCAN single point, 11 runs: from 5 s (6 atoms, 294 k-points, light settings) to 23 s (12 atoms, 147 k-points, spin-polarised, light settings) on 4 vCPUs, summing to 2.3 min.", "r²SCAN single point (12 atoms, 144 k-points, spin-polarised, light settings): 10 s on 16 vCPUs (AMD EPYC).", "r²SCAN relaxation (6 atoms, 384 k-points, 6 steps): 16 s on 4 vCPUs (AMD EPYC).", "r²SCAN relaxation (6 atoms, 864 k-points, 5 steps): 7 s on 16 vCPUs (AMD EPYC).", "r²SCAN single point with band energies (6 atoms, 490 k-points, bands at 207 k-points): 13 s on 4 vCPUs (Intel Xeon).", "Together these used 16 vCPU-minutes."]}}